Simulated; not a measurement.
{"formula": "WMoS4", "space_group": "Cmm2", "property": "point defect", "of": {"defect": "Mo vacancy"}, "method": {"name": "HSE06 supercell at one k-point, with the atoms held where r²SCAN+rVV10 left them after a search in PBEsol, and corrected for its size", "program": "VASP 6.6.1, with our DFT code for the band gap and the permittivities, and pydefect 0.10.1 for the correction", "known_error": "This sort of defect wasn't checked systematically, but donors' levels deeper than 0.1 eV were 0.3 eV from measured ones on average, and anion vacancies' 0.5 eV."}, "notes": ["Charges from +2 to −4 were calculated, in a supercell of 48 atoms whose images lie 9.6 Å apart. There, at one mean-value k-point, away from Γ, VASP relaxed 44 defect structures with PBEsol, and then, with r²SCAN+rVV10, the best at each charge that the defect held. A relaxation stops, often at its first step in the second functional, once it is predicted to gain under 4 meV more in the first or 8 meV in the second, and that gain is counted. One that runs out of steps may have up to 50 meV left. The size correction (after Kumagai and Oba) uses a static permittivity of 5.3 to 14.0 by axis.", "Each charge's spin was chosen at a k-point that splits degenerate levels, and in PBEsol unless another came close there, so a higher one may be the true one. Only the nearest neighbours are listed, so longer bonds may be left out."], "caution": "Some of these results are doubtful; see the notes after them.", "structure": {"cell": {"a": 3.179, "b": 12.644, "c": 5.488}, "sites": [["W", "2a", 0, 0, 0], ["Mo", "2b", 0, 0.5, 0.4978], ["S", "4e", 0, 0.1233, 0.3318], ["S", "4e", 0, 0.3769, 0.833]], "relaxed_in": "r²SCAN+rVV10", "starting_structure": "a calculated one from the Open Quantum Materials Database"}, "values": {"host_band_gap_eV": 1.53, "stable_charges": [0, -1, -2, -3], "further_charges_may_be_stable": true, "transition_levels": [{"charges": "0/-1", "above_valence_band_eV": 0.5, "below_conduction_band_eV": 1.04}, {"charges": "-1/-2", "above_valence_band_eV": 0.89, "below_conduction_band_eV": 0.64}, {"charges": "-2/-3", "above_valence_band_eV": 1.41, "below_conduction_band_eV": 0.12}]}, "ground_state": {"method": "r²SCAN+rVV10", "program": "our DFT code", "energy_above_hull_meV_per_atom": 3, "magnetic_order": "none"}, "notes_on_the_results": {"notes": ["VASP then ran HSE06 on six of the defect's structures and on the perfect cell, with the atoms held. Those are the states that were stable in r²SCAN or might become so, and the hybrid hasn't tested any other charge. The valence-band top is the perfect cell's highest level, moved by r²SCAN's step from its k-point to the true top, and the gap of 1.5 eV is HSE06's by our DFT code. These values leave out spin–orbit coupling, which narrows the ground state's gap by 0.05 eV.", "A hybrid can put a charge's structures and spins in another order than r²SCAN+rVV10 does, and tends to favour bonds between anions. So any other one that r²SCAN+rVV10 had relaxed was to be repeated too, if by r²SCAN+rVV10's differences of energy it would come within 0.2 eV of being stable in HSE06, within 0.5 eV at a charge that HSE06 hadn't yet run, or within 0.8 eV where it has more such bonds than r²SCAN+rVV10's choice. That added seven runs, at a charge of +1, 0, −1, −2 and −3. For the charge of 0, a state with one more such bond lies 0.15 eV below the first one that HSE06 ran, and takes its place. r²SCAN+rVV10 had put it 0.12 eV above its own choice. For the charge of −1, a state with one more such bond lies 0.05 eV below the first one that HSE06 ran, and takes its place. r²SCAN+rVV10 had put it 0.27 eV above its own choice.", "As the Fermi level rises through the gap, the defect's charge goes from 0 to −1, then −2, then −3. (0/−1) lies 0.50 eV above the valence-band top and 1.04 eV below the conduction-band bottom. (−1/−2) lies 0.89 eV above the valence-band top and 0.64 eV below the conduction-band bottom. (−2/−3) lies 1.41 eV above the valence-band top and 0.12 eV below the conduction-band bottom. No positive state was found to be stable in the gap (though the crossing (+1/0) lies only 0.40 eV inside the valence band).", "Counting from the valence-band top, the study from r²SCAN+rVV10's energies, in the same gap, has (0/−1) at 0.40 eV; (−1/−2) at 0.89 eV; (−2/−3) at 1.38 eV.", "At a charge of −3, with one unpaired electron and 74% of the atoms' spin on two Mo and three W, its 6 nearest S (at first 2.41 Å away) move about 0.05 Å outwards. At a charge of −2, with two unpaired electrons and 51% of the atoms' spin on two Mo, its 6 nearest S (at first 2.41 Å away) move about 0.05 Å outwards. At a charge of −1, with one unpaired electron and 74% of the atoms' spin on two Mo and one W, one S atom nearby moves 1.7 Å towards the site, and then has 1 S at 2.07 Å, 1 W at 2.42 Å and 1 Mo at 2.44 Å. At a charge of 0, one S atom nearby moves 1.7 Å towards the site, and then has 1 S at 2.06 Å, 1 W at 2.43 Å and 1 Mo at 2.45 Å.", "At a charge of −2 or above, the vacancy's holes can bond the anions around it in many ways. So further starting structures brought those anions together, or moved one towards the empty site. The most promising new structures, if any, were also relaxed in r²SCAN+rVV10, and count where it finds them clearly lower. A still lower one isn't ruled out. That near the conduction-band bottom, and at so high a charge, (−2/−3) may not lie in the gap at all, given the error of the correction for the cell's size.", "The closed shell at a charge of −4 didn't come out stable, but may be, since in r²SCAN the size correction and the valence-band top's move to HSE06's come to over two thirds of its level's height.", "The remaining notes are on the crystal's structure and ground state.", "At its size, the gap in r²SCAN+rVV10 is typically 20 to 40% too narrow, by our tests, and can be under half the real one."]}, "run_times": {"this_property": ["Our DFT code, r²SCAN single point, 2 runs (6 atoms): 5 s (120 k-points) and 9 s (360 k-points) on 4 vCPUs (AMD EPYC).", "Our DFT code, r²SCAN single point with band energies, 4 runs (6 atoms): from 6 s (120 k-points, bands at 35 k-points) to 8 s (162 k-points, bands at 4 k-points) on 4 vCPUs (AMD EPYC), summing to 30 s.", "Our DFT code, HSE06 single point with band energies (6 atoms, 162 k-points, bands at 3 k-points): 60 s on 16 vCPUs (AMD EPYC).", "Our DFT code, r²SCAN DFPT Γ-point phonons, permittivity and Born charges with their ground state (6 atoms, 160 k-points, further k-points of its own for the field's response): 25 s on 16 vCPUs (AMD EPYC).", "pydefect, finite-size charge corrections, 53 runs: 2 to 6 s each on 4 vCPUs, summing to 2.4 min.", "Its runs, timed or not, include those on the perfect crystal, and the semilocal search for the defect's structures."]}}